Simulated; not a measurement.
{"formula": "La12Co6Sb", "space_group": "Im-3", "property": "Mössbauer parameters", "of": {"nucleus": "121Sb"}, "method": {"name": "r²SCAN", "program": "dft", "known_error": "In our tests its isomer shifts missed 16 measured ones by 0.5 mm/s on average, and its quadrupole couplings missed 83 measured ones of various elements, three of them Sb's, by 10% in the median."}, "notes": ["The parameters are for atoms at rest. Velocities are for the γ ray of 37.13 keV. The coupling is eQVzz, for the ground level's tabulated quadrupole moment Q of −543 mb (Stone, IAEA, INDC(NDS)-0833, 2021).", "The hyperfine field rests on the calculated magnetic order, leaves out its orbital and dipolar parts, and isn't given as a value. At Sb in Pd₂MnSb it was 15% too large (Phys. Rev. C 13, OSTI 7362589).", "The isomer shift is against InSb, from the density at the nucleus by a straight line that is fitted to the measured shifts of 16 sites. In our tests that line put InSb itself at +0.47 mm/s, and not at zero. How well it ranks similar crystals hasn't been tested.", "Spin–orbit coupling is left out, which can move the gradients at and beside Sb. In our tests it moved some heavy elements' by next to nothing, and Bi's in Bi₂Se₃ by over half.", "The gradients are those of the magnetic state, whose order, uneven filling of the orbitals or slight distortion can give a site a gradient or an asymmetry that the structure's symmetry forbids.", "The remaining notes are on the crystal's structure and ground state.", "r²SCAN puts the magnetic metals Cr, Fe and Co too low in energy beside many of their compounds, so one that has been made can seem unstable, most of all where that element is among its competing phases.", "r²SCAN can give a metal moments that are too large, or that the real one lacks, and can choose the wrong order."], "caution": "Some of these results are doubtful; see the notes after them.", "structure": {"cell": {"a": 10.201}, "sites": [["La", "24g", 0, 0.1929, 0.3117], ["Co", "12e", 0.1114, 0, 0.5], ["Sb", "2a", 0, 0, 0]], "relaxed_in": "r²SCAN", "starting_structure": "a calculated one from the Alexandria database"}, "values": {"sites": {"Sb": {"isomer_shift_mm_per_s": 0.88, "quadrupole_coupling_mm_per_s": -0.04, "Vzz_1e21_V_per_m2": 0.099, "asymmetry": 0.35, "Vzz_axis": "along ⟨100⟩", "contact_hyperfine_field_T": null}}}, "ground_state": {"method": "r²SCAN", "program": "dft", "energy_above_hull_meV_per_atom": 75, "magnetic_order": "ferrimagnetic"}, "notes_on_the_results": {"notes": ["At Sb, a coarser mesh of k-points changes the quadrupole coupling by 0.01 mm/s.", "At Sb the calculation gives a contact hyperfine field of −2.3 T, counted as positive along the crystal's net spin moment.", "By Löwdin's projections, Sb's valence shell holds 1.63 s and 3.88 p electrons, of which the p orbital along the axis of Vzz holds 1.29 electrons, and the two across it 1.29 each on average. These counts move charge from anions to cations, so they compare only between sites with like neighbours, and to about 0.03 electron. In our tests an imbalance of under 0.2 electron followed the gradient poorly. In a few test crystals an s electron was worth about −19 mm/s of shift, and a p electron +1.", "The structure's symmetry would allow no gradient at Sb, but the magnetic order, or a distortion too slight to be shown, breaks that symmetry.", "The remaining notes are on the crystal's structure and ground state.", "A non-collinear magnetic order, of which none was calculated, is likely to be lower."]}, "run_times": {"this_property": ["r²SCAN single point with electric field gradients, 2 runs (19 atoms, spin-polarised): 2.0 min (6×6×6 k-mesh) and 4.7 min (8×8×8 k-mesh) on 16 vCPUs (AMD EPYC).", "r²SCAN single point (19 atoms, 6×6×6 k-mesh, spin-polarised): 6.3 min on 16 vCPUs (Intel Xeon).", "Together these used 3.5 vCPU-hours."]}}